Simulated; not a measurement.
{"formula": "LaGaSn2", "space_group": "P4/mmm", "property": "Mössbauer parameters", "of": {"nucleus": "119Sn"}, "method": {"name": "r²SCAN", "program": "dft", "known_error": "In our tests its isomer shifts missed 27 measured ones by 0.12 mm/s on average, and its splittings were typically a quarter off, and too large for tin(II)."}, "notes": ["The parameters are for atoms at rest. Velocities are for the γ ray of 23.87 keV. The splitting has the sign of eQVzz, for the excited level's tabulated quadrupole moment Q of −132 mb (Stone, IAEA, INDC(NDS)-0833, 2021).", "The isomer shift is against CaSnO₃ or SnO₂, from the density at the nucleus by a straight line that is fitted to the measured shifts of 27 sites. How well it ranks similar crystals hasn't been tested.", "Spin–orbit coupling is left out, which can move the gradients at and beside Sn. In our tests it moved some heavy elements' by next to nothing, and Bi's in Bi₂Se₃ by over half.", "The remaining notes are on the crystal's structure and ground state.", "r²SCAN puts grey tin, the reference for Sn, about 0.1 eV per atom too far below white tin, the metal (against the real difference in Mehl et al., arXiv:2010.07168). So a metal's formation energy can be about 0.1 eV too high for each Sn atom, as our fit to measured intermetallics also finds, with a wide scatter. That changes its energy above the hull only where elemental Sn is a competing phase."], "structure": {"cell": {"a": 4.616, "c": 4.845}, "sites": [["La", "1a", 0, 0, 0], ["Ga", "1c", 0.5, 0.5, 0], ["Sn", "2e", 0, 0.5, 0.5]], "relaxed_in": "r²SCAN", "starting_structure": "a calculated one from the Alexandria database"}, "values": {"sites": {"Sn": {"isomer_shift_mm_per_s": 2.36, "quadrupole_splitting_mm_per_s": -1.4, "Vzz_1e21_V_per_m2": 15.9, "asymmetry": 0.62, "Vzz_axis": "at right angles to c"}}}, "ground_state": {"method": "r²SCAN", "program": "dft", "energy_above_hull_meV_per_atom": 53, "magnetic_order": "none"}, "notes_on_the_results": {"notes": ["By Löwdin's projections, Sn's valence shell holds 1.44 s and 2.48 p electrons, of which the p orbital along the axis of Vzz holds 0.72 electrons, and the two across it 0.88 each on average. These counts move charge from anions to cations, so they compare only between sites with like neighbours, and to about 0.03 electron. In our tests an imbalance of under 0.2 electron followed the gradient poorly. In a few test crystals an s electron was worth about +3.6 mm/s of shift, and a p electron −0.4."]}, "run_times": {"this_property": ["r²SCAN single point with electric field gradients (4 atoms, 9,248 k-points): 14 s on 16 vCPUs (AMD EPYC).", "r²SCAN single point with electric field gradients (4 atoms, 3,718 k-points): 28 s on 4 vCPUs (AMD EPYC).", "r²SCAN single point (4 atoms, 2,016 k-points): 24 s on 4 vCPUs (AMD EPYC).", "Together these used 7.2 vCPU-minutes."]}}